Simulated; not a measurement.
{"material": "P6₃/mmc Pt₂Si₃(0001) on P6₃/mmc Mg(0001)", "family": "joints between two conductors", "design": {"substrate": "Mg", "film": "Pt2Si3", "fit": 1}, "method": "One abrupt interface between two stoichiometric slabs in vacuum, at 0 K, with the film strained to the substrate. Each crystal was relaxed beforehand in r²SCAN+rVV10 in VASP. The learned potential PET-MAD ranked its faces and endings, and with D3 chose the arrangement, and but for a ferromagnet set the film's thinning and inner displacements and each slab's far face, which DFT holds as they are. r²SCAN+rVV10 in our DFT code (PAW, 480 eV, dipole correction) relaxed up to 6 Å on each side of the interface, and the same atoms of each slab alone, for up to three pairs of endings. The values are those of the pair with the highest work of separation less what its two cuts cost in the potential.", "check_against_measurements": {"summary": "The works were compared with published values for 30 pairs. The 6 pairs of solid elements, whose values rest on estimated surface energies, were 0.27 J/m² off (root mean square), but the 24 of a metal on a carbide, nitride or boride, mostly measured as liquid drops and then raised by 28% (the median by which the solid metals' calculated surface energies exceed their liquids' measured surface tensions), were 1.3 J/m² too high on average, and their differences hardly beat predicting none (1.15 against 1.26 J/m²). The work functions of 41 faces, nearly all of elements, were 0.31 eV off, and 0.11 eV too low on average. Works between other compounds, and the distance, are unchecked. About a fifth of the library was added after this comparison: most of its magnets, ordered alloys and semimetals, every crystal of over 24 atoms, and those with Pr, Nd or a noble gas.", "properties": {"work of separation": {"bar": "missed, with an error in a change of 1.18 J/m², against a bar of 0.45 and 1.44 for predicting no change", "least_change_taken_as_resolved": "1.45 J/m²"}, "contact potential": {"bar": "missed, with an error in a change of 0.41 eV, against a bar of 0.30 and 0.82 for predicting no change", "least_change_taken_as_resolved": "0.45 eV"}}}, "known_limit": "Where a line on other endings gives only their values, their warnings weren't printed. Such an ending may have a field, charge in its bands, next to no gap or rearranged atoms, as about half of those in a test of junctions did.", "warnings": ["Nothing tests whether the two crystals would react, or whether this interface could be grown. Other faces, endings or oxygen contents can give very different values."], "substrate": {"formula": "Mg", "space_group": "P6_3/mmc", "lattice_lengths_A": [3.142, 3.142, 5.236], "face": "(0001)", "cells_in_the_ending": 1, "outer_planes_before_relaxing": "Mg, Mg at 2.6 Å", "bare_work_function_eV": 3.87}, "film": {"formula": "Pt2Si3", "space_group": "P6_3/mmc", "lattice_lengths_A": [3.903, 3.903, 12.003], "face": "(0001)", "cells_in_the_ending": 1, "outer_planes_before_relaxing": "Pt, Si at 0.9 Å, Si at 2.4 Å", "bare_work_function_eV": 4.7}, "fit": "12 cells of Pt₂Si₃(0001) on 19 of Mg(0001), with [01-10] along [7-810], in 162.4 Å² and 215 atoms; the film is strained by +1.3% and +1.3% in the plane and −0.8% along its normal", "values": {"work_of_separation_J_per_m2": 2.21, "shortest_distance_across_A": 2.59, "contact_potential_eV": 0.83}, "standard_errors": {}, "definitions": {"work_of_separation_J_per_m2": "The energy to part the interface into two relaxed slabs, with the film still strained.", "shortest_distance_across_A": "The shortest distance between an atom of the substrate and one of the film.", "contact_potential_eV": "The film's work function less the substrate's, on the bare faces that join."}, "search": ["the learned potential PET-MAD, with D3's dispersion, relaxed 48 placings of 3 pairs of endings, and has a work of separation of 2.46 J/m² for this one", "Mg ends, before relaxing and in one cell of its face, in Mg, Mg at 2.6 Å", "Pt₂Si₃ ends, before relaxing and in one cell of its face, in Pt, Si at 0.9 Å, Si at 2.4 Å"], "other_endings": ["in the same DFT with Pt₂Si₃ ending in Si, Pt at 0.9 Å, Si at 2.2 Å, which ranks 0.45 J/m² behind: contact potential +0.71 eV and work of separation 1.71 J/m²", "in the same DFT with Pt₂Si₃ ending in Si, Pt at 1.4 Å, Si at 2.2 Å, which ranks 0.69 J/m² behind: contact potential +0.45 eV and work of separation 1.54 J/m²"], "bonding": "shortest distance across 2.59 Å (Pt–Mg, the film's atom first); contacts within 1.17 times their covalent radii and 0.7 Å of both atoms' shortest: Pt–Mg 28.9 per nm² at 2.59–3.19 Å, Si–Mg 9.2 per nm² at 2.74–2.91 Å", "structure": {"cell_A": [[-1.571, -13.604, 0.0], [10.996, -8.163, 0.0], [0.0, 0.0, 35.84]], "symbols": "Mg Mg Mg Mg Mg Mg Mg Mg Mg Mg Mg Mg Mg Mg Mg Mg Mg Mg Mg Mg Mg Mg Mg Mg Mg Mg Mg Mg Mg Mg Mg Mg Mg Mg Mg Mg Mg Mg Mg Mg Mg Mg Mg Mg Mg Mg Mg Mg Mg Mg Mg Mg Mg Mg Mg Mg Mg Mg Mg Mg Mg Mg Mg Mg Mg Mg Mg Mg Mg Mg Mg Mg Mg Mg Mg Mg Mg Mg Mg Mg Mg Mg Mg Mg Mg Mg Mg Mg Mg Mg Mg Mg Mg Mg Mg Si Pt Si Si Pt Si Pt Si Si Pt Si Pt Si Si Pt Si Pt Si Si Pt Si Pt Si Si Pt Si Pt Si Si Pt Si Pt Si Si Pt Si Pt Si Si Pt Si Pt Si Si Pt Si Pt Si Si Pt Si Pt Si Si Pt Si Pt Si Si Pt Si Pt Si Si Pt Si Pt Si Si Pt Si Pt Si Si Pt Si Pt Si Si Pt Si Pt Si Si Pt Si Pt Si Si Pt Si Pt Si Si Pt Si Pt Si Si Pt Si Pt Si Si Pt Si Pt Si Si Pt Si Pt Si Si Pt Si Pt Si Si Pt", "substrate_atoms": 95, "positions_from_the_learned_potential_A": [[4.71, -15.42, 6.78], [3.14, -14.51, 9.4], [4.71, -15.42, 11.99], [3.16, -14.63, 14.39], [4.99, -14.42, 17.84], [3.14, -12.7, 6.78], [1.57, -11.79, 9.4], [3.14, -12.7, 11.99], [1.47, -11.76, 14.4], [3.18, -12.7, 16.41], [1.57, -9.98, 6.78], [0.0, -9.07, 9.4], [1.57, -9.98, 11.99], [-0.09, -9.04, 14.58], [0.93, -10.44, 17.12], [9.43, -18.14, 6.78], [7.86, -17.23, 9.4], [9.43, -18.14, 11.99], [7.76, -17.22, 14.6], [9.08, -18.24, 17.16], [7.85, -15.42, 6.78], [6.28, -14.51, 9.4], [7.85, -15.42, 11.99], [6.18, -14.42, 14.62], [7.85, -15.05, 16.98], [6.28, -12.7, 6.78], [4.71, -11.79, 9.4], [6.28, -12.7, 11.99], [4.83, -11.71, 14.39], [6.22, -11.87, 17.16], [4.71, -9.98, 6.78], [3.14, -9.07, 9.4], [4.71, -9.98, 11.99], [3.13, -9.21, 14.61], [3.74, -10.26, 17.84], [3.14, -7.26, 6.78], [1.57, -6.35, 9.4], [3.14, -7.26, 11.99], [1.54, -6.38, 14.54], [2.84, -7.47, 16.97], [1.57, -4.53, 6.78], [0.0, -3.63, 9.4], [1.57, -4.53, 11.99], [0.05, -3.65, 14.53], [1.84, -4.61, 17.27], [0.0, -7.26, 6.78], [9.43, -14.51, 9.4], [-0.0, -7.26, 11.99], [9.42, -14.46, 14.53], [-0.17, -7.4, 17.27], [9.43, -12.7, 6.78], [7.86, -11.79, 9.4], [9.43, -12.7, 11.99], [7.93, -11.72, 14.59], [9.39, -12.44, 17.28], [7.85, -9.98, 6.78], [6.28, -9.07, 9.4], [7.85, -9.98, 11.99], [6.3, -9.03, 14.71], [7.96, -9.58, 17.22], [6.28, -7.26, 6.78], [4.71, -6.35, 9.4], [6.28, -7.26, 11.99], [4.75, -6.43, 14.61], [5.76, -7.57, 17.75], [4.71, -4.53, 6.78], [3.14, -3.63, 9.4], [4.71, -4.53, 11.99], [3.16, -3.72, 14.59], [5.03, -4.8, 17.21], [1.57, -15.42, 6.78], [0.0, -14.51, 9.4], [1.57, -15.42, 11.99], [0.12, -14.46, 14.6], [2.35, -15.76, 17.16], [0.0, -12.7, 6.78], [9.43, -19.95, 9.4], [-0.0, -12.7, 11.99], [9.39, -19.96, 14.68], [0.76, -13.4, 17.8], [0.0, -1.81, 6.78], [9.43, -9.07, 9.4], [-0.0, -1.81, 11.99], [9.48, -8.99, 14.62], [0.35, -1.99, 16.96], [9.43, -7.26, 6.78], [7.86, -6.35, 9.4], [9.43, -7.26, 11.99], [7.86, -6.35, 15.79], [9.98, -7.54, 17.73], [6.28, -18.14, 6.78], [4.71, -17.23, 9.4], [6.28, -18.14, 11.99], [4.74, -17.25, 14.71], [6.31, -17.55, 17.76], [9.66, -8.16, 29.06], [7.83, -6.8, 28.31], [8.35, -19.5, 27.4], [7.83, -6.8, 25.8], [8.35, -19.5, 25.0], [9.69, -8.05, 23.84], [8.37, -18.87, 22.28], [7.9, -6.3, 21.37], [8.25, -18.81, 19.83], [7.86, -6.38, 18.92], [6.52, -18.14, 29.06], [4.69, -16.78, 28.31], [6.78, -15.87, 27.4], [4.69, -16.78, 25.8], [6.78, -15.87, 25.0], [6.48, -18.0, 23.72], [6.72, -15.44, 22.32], [4.55, -16.38, 21.55], [6.49, -15.6, 19.92], [4.31, -16.53, 19.15], [4.16, -4.08, 29.06], [2.33, -2.72, 28.31], [2.85, -15.42, 27.4], [2.33, -2.72, 25.8], [2.85, -15.42, 25.0], [4.19, -3.96, 23.74], [2.79, -14.88, 22.3], [2.22, -2.18, 21.53], [2.63, -14.95, 19.87], [2.01, -2.24, 19.11], [8.88, -14.97, 29.06], [7.05, -13.61, 28.31], [9.14, -12.7, 27.4], [7.04, -13.6, 25.8], [9.14, -12.7, 25.0], [8.84, -14.83, 23.71], [9.22, -12.15, 22.36], [7.18, -13.23, 21.54], [9.19, -12.23, 19.98], [7.26, -13.45, 19.12], [4.95, -14.51, 29.06], [3.12, -13.15, 28.31], [5.21, -12.24, 27.4], [3.11, -13.15, 25.8], [5.21, -12.24, 25.0], [4.88, -14.36, 23.67], [5.32, -11.86, 22.3], [3.16, -12.66, 21.45], [5.38, -12.04, 19.87], [3.17, -12.71, 19.02], [1.02, -14.06, 29.06], [-0.81, -12.7, 28.31], [1.28, -11.79, 27.4], [-0.81, -12.7, 25.8], [1.28, -11.79, 25.0], [1.01, -13.94, 23.83], [1.41, -11.15, 22.3], [-0.72, -11.94, 21.48], [1.5, -11.12, 19.85], [-0.71, -11.72, 19.09], [7.3, -11.34, 29.06], [5.48, -9.98, 28.31], [7.57, -9.07, 27.4], [5.47, -9.98, 25.8], [7.56, -9.07, 25.0], [7.31, -11.22, 23.76], [7.76, -8.52, 22.29], [5.71, -9.61, 21.55], [7.91, -8.64, 19.86], [5.91, -9.79, 19.16], [3.38, -10.88, 29.06], [1.55, -9.52, 28.31], [3.64, -8.62, 27.4], [1.54, -9.52, 25.8], [3.64, -8.61, 25.0], [3.45, -10.75, 23.71], [3.81, -8.2, 22.33], [1.65, -8.91, 21.52], [4.01, -8.38, 19.92], [1.77, -8.78, 19.11], [-0.55, -10.43, 29.06], [8.62, -17.23, 28.31], [-0.29, -8.16, 27.4], [8.61, -17.23, 25.8], [-0.29, -8.16, 25.0], [-0.54, -10.29, 23.73], [-0.21, -7.6, 22.36], [8.67, -16.63, 21.53], [-0.23, -7.66, 19.96], [8.58, -16.49, 19.12], [5.73, -7.71, 29.06], [3.9, -6.35, 28.31], [6.0, -5.44, 27.4], [3.9, -6.35, 25.8], [5.99, -5.44, 25.0], [5.84, -7.57, 23.69], [6.0, -5.05, 22.29], [3.86, -5.94, 21.55], [5.89, -5.24, 19.86], [3.72, -6.13, 19.13], [1.81, -7.26, 29.06], [-0.02, -5.9, 28.31], [2.07, -4.99, 27.4], [-0.03, -5.89, 25.8], [2.07, -4.99, 25.0], [1.88, -7.14, 23.72], [2.13, -4.41, 22.36], [0.04, -5.37, 21.58], [2.12, -4.5, 19.98], [0.03, -5.4, 19.17], [0.24, -3.63, 29.06], [9.4, -10.43, 28.31], [0.5, -1.36, 27.4], [9.4, -10.43, 25.8], [0.5, -1.36, 25.0], [0.25, -3.54, 23.83], [0.58, -0.57, 22.31], [9.61, -9.94, 21.56], [0.58, -0.46, 19.9], [9.79, -10.04, 19.13]], "relaxed_positions_A": [[4.71, -15.42, 6.78], [3.14, -14.51, 9.4], [4.71, -15.42, 11.99], [3.16, -14.62, 14.39], [4.96, -14.43, 17.86], [3.14, -12.7, 6.78], [1.57, -11.79, 9.4], [3.14, -12.7, 11.99], [1.48, -11.75, 14.39], [3.16, -12.69, 16.43], [1.57, -9.98, 6.78], [0.0, -9.07, 9.4], [1.57, -9.98, 11.99], [-0.07, -9.04, 14.58], [0.93, -10.47, 17.13], [9.43, -18.14, 6.78], [7.86, -17.23, 9.4], [9.43, -18.14, 11.99], [7.77, -17.21, 14.64], [9.08, -18.27, 17.19], [7.85, -15.42, 6.78], [6.28, -14.51, 9.4], [7.85, -15.42, 11.99], [6.19, -14.42, 14.65], [7.85, -15.05, 17.04], [6.28, -12.7, 6.78], [4.71, -11.79, 9.4], [6.28, -12.7, 11.99], [4.8, -11.72, 14.39], [6.18, -11.88, 17.15], [4.71, -9.98, 6.78], [3.14, -9.07, 9.4], [4.71, -9.98, 11.99], [3.12, -9.2, 14.63], [3.74, -10.25, 17.83], [3.14, -7.26, 6.78], [1.57, -6.35, 9.4], [3.14, -7.26, 11.99], [1.55, -6.38, 14.54], [2.85, -7.44, 17.01], [1.57, -4.53, 6.78], [0.0, -3.63, 9.4], [1.57, -4.53, 11.99], [0.05, -3.64, 14.54], [1.81, -4.61, 17.28], [0.0, -7.26, 6.78], [9.43, -14.51, 9.4], [0.0, -7.26, 11.99], [9.42, -14.47, 14.54], [-0.16, -7.41, 17.27], [9.43, -12.7, 6.78], [7.86, -11.79, 9.4], [9.43, -12.7, 11.99], [7.92, -11.74, 14.59], [9.38, -12.45, 17.28], [7.85, -9.98, 6.78], [6.28, -9.07, 9.4], [7.85, -9.98, 11.99], [6.29, -9.05, 14.73], [7.96, -9.62, 17.23], [6.28, -7.26, 6.78], [4.71, -6.35, 9.4], [6.28, -7.26, 11.99], [4.75, -6.43, 14.63], [5.79, -7.56, 17.77], [4.71, -4.53, 6.78], [3.14, -3.63, 9.4], [4.71, -4.53, 11.99], [3.16, -3.71, 14.58], [4.99, -4.79, 17.2], [1.57, -15.42, 6.78], [0.0, -14.51, 9.4], [1.57, -15.42, 11.99], [0.13, -14.48, 14.64], [2.33, -15.75, 17.14], [0.0, -12.7, 6.78], [9.43, -19.95, 9.4], [0.0, -12.7, 11.99], [9.42, -19.97, 14.7], [0.75, -13.41, 17.81], [0.0, -1.81, 6.78], [9.43, -9.07, 9.4], [0.0, -1.81, 11.99], [9.5, -9.02, 14.64], [0.35, -2.01, 17.03], [9.43, -7.26, 6.78], [7.86, -6.35, 9.4], [9.43, -7.26, 11.99], [7.87, -6.35, 15.81], [9.98, -7.57, 17.77], [6.28, -18.14, 6.78], [4.71, -17.23, 9.4], [6.28, -18.14, 11.99], [4.73, -17.23, 14.73], [6.28, -17.56, 17.8], [9.66, -8.13, 29.11], [7.83, -6.78, 28.36], [8.35, -19.47, 27.45], [7.82, -6.77, 25.85], [8.34, -19.47, 25.05], [9.71, -8.01, 23.86], [8.34, -18.86, 22.35], [7.88, -6.3, 21.42], [8.27, -18.84, 19.9], [7.88, -6.39, 19.0], [6.51, -18.11, 29.11], [4.68, -16.75, 28.36], [6.78, -15.84, 27.45], [4.68, -16.75, 25.85], [6.77, -15.84, 25.05], [6.49, -18.0, 23.82], [6.7, -15.39, 22.35], [4.55, -16.35, 21.55], [6.47, -15.6, 19.93], [4.24, -16.56, 19.16], [4.16, -4.05, 29.11], [2.33, -2.69, 28.36], [2.85, -15.39, 27.45], [2.32, -2.69, 25.85], [2.85, -15.39, 25.05], [4.18, -3.94, 23.81], [2.81, -14.81, 22.34], [2.27, -2.18, 21.56], [2.64, -14.92, 19.91], [2.07, -2.24, 19.15], [8.87, -14.94, 29.11], [7.04, -13.58, 28.36], [9.13, -12.67, 27.45], [7.04, -13.57, 25.85], [9.13, -12.67, 25.05], [8.81, -14.8, 23.73], [9.22, -12.14, 22.4], [7.17, -13.18, 21.57], [9.16, -12.24, 20.0], [7.19, -13.43, 19.16], [4.94, -14.48, 29.11], [3.11, -13.12, 28.36], [5.21, -12.22, 27.45], [3.11, -13.12, 25.85], [5.2, -12.21, 25.05], [4.88, -14.36, 23.78], [5.32, -11.8, 22.35], [3.17, -12.6, 21.48], [5.33, -12.02, 19.91], [3.14, -12.69, 19.07], [1.02, -14.03, 29.11], [-0.81, -12.67, 28.36], [1.28, -11.76, 27.45], [-0.82, -12.67, 25.85], [1.28, -11.76, 25.05], [1.02, -13.91, 23.88], [1.41, -11.12, 22.35], [-0.73, -11.93, 21.52], [1.47, -11.1, 19.89], [-0.72, -11.74, 19.14], [7.3, -11.31, 29.11], [5.47, -9.95, 28.36], [7.56, -9.04, 27.45], [5.47, -9.95, 25.85], [7.56, -9.04, 25.05], [7.33, -11.19, 23.78], [7.76, -8.5, 22.35], [5.71, -9.58, 21.55], [7.88, -8.64, 19.92], [5.93, -9.81, 19.17], [3.37, -10.86, 29.11], [1.54, -9.5, 28.36], [3.63, -8.59, 27.45], [1.54, -9.49, 25.85], [3.63, -8.59, 25.05], [3.42, -10.74, 23.8], [3.82, -8.19, 22.35], [1.65, -8.89, 21.53], [4.01, -8.38, 19.93], [1.76, -8.8, 19.13], [-0.55, -10.4, 29.11], [8.61, -17.2, 28.36], [-0.29, -8.13, 27.45], [8.61, -17.2, 25.85], [-0.3, -8.13, 25.05], [-0.55, -10.25, 23.75], [-0.22, -7.63, 22.41], [8.64, -16.62, 21.58], [-0.26, -7.7, 19.99], [8.54, -16.55, 19.18], [5.73, -7.68, 29.11], [3.9, -6.32, 28.36], [5.99, -5.41, 27.45], [3.89, -6.32, 25.85], [5.99, -5.41, 25.05], [5.82, -7.58, 23.78], [6.0, -5.01, 22.34], [3.88, -5.92, 21.57], [5.92, -5.24, 19.89], [3.77, -6.12, 19.17], [1.8, -7.23, 29.11], [-0.03, -5.87, 28.36], [2.06, -4.96, 27.45], [-0.03, -5.87, 25.85], [2.06, -4.96, 25.05], [1.87, -7.12, 23.76], [2.15, -4.42, 22.39], [0.05, -5.38, 21.61], [2.11, -4.53, 20.0], [-0.0, -5.44, 19.2], [0.23, -3.6, 29.11], [9.4, -10.4, 28.36], [0.49, -1.33, 27.45], [9.39, -10.4, 25.85], [0.49, -1.33, 25.05], [0.25, -3.49, 23.83], [0.61, -0.57, 22.35], [9.61, -9.92, 21.6], [0.58, -0.51, 19.93], [9.73, -10.03, 19.18]], "largest_force_eV_per_A": 0.067}, "run_times": ["structure search with the learned potential PET-MAD and D3 (215 atoms): 489 s on 16 vCPUs (AMD EPYC).", "r²SCAN+rVV10 relaxation of a slab in our DFT code, 7 runs (95 to 215 atoms): 50 to 649 s each on 16 vCPUs (AMD EPYC, Intel Xeon).", "r²SCAN+rVV10 single point of a slab in our DFT code, 3 runs (215 atoms): 294 to 414 s each on 60 vCPUs (AMD EPYC).", "r²SCAN+rVV10 single point of a slab in our DFT code, 4 runs (95 to 120 atoms): 109 to 307 s each on 16 vCPUs (AMD EPYC, Intel Xeon)."]}